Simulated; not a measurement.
{"fragment": "AlH(CH3)", "formula": "AlCH4", "covered_by": "acac*, 4 in the cell, or 2.2 a nm²", "abbreviations": {"acac": "acetylacetonate, C5H7O2"}, "face": "θ-CuAl₂(001)", "about": "Part of a network of reactions for the thermal atomic layer deposition of CuAl2 on itself. The slab was cut from the crystal at rev-vdW-DF2's lattice (a = 6.044, c = 4.870 Å), and is 7.1 Å thick, with its lowest 55% of atoms held and Al outermost. In rev-vdW-DF2 it had the lowest surface energy of 29 endings of 9 low-index faces that aren't polar, each in its smallest cell, at chemical potentials midway between those of the film's equilibria with its two neighbouring solids. In rev-vdW-DF2's tests of this slab with Cl, CO and an adatom, a finer k-mesh than the energies' moved an energy of adsorption by up to 0.07 eV (5.8%), a wider cell (where the site was the same) by 0.02 eV (1.8%), and more held layers by 0.10 eV (8.0%), where the percentages are of those energies' mean size. The film is taken to be this form of the crystal, though it may grow in another, or be amorphous.", "method": "Plane-wave PAW DFT in our DFT code. rev-vdW-DF2 made the structures and vibrations, from starts that learned potentials proposed, and r²SCAN+rVV10, optB88-vdW and RPBE are single points on those structures. optB88-vdW is close kin to rev-vdW-DF2, so their agreement shows little. RPBE has no dispersion, so it binds large fragments too weakly, to the slab and to each other. A star marks what is adsorbed. Energies are electronic, with no zero-point energy unless they say so. PET-MAD ran with D3 dispersion. The slab is Al80Cu30, with its lowest 60 atoms held, in a cell of 1.83 nm² by 25 Å, with a dipole correction. Its k-mesh is 2×2 shifted for structures and 3×3 for energies, which are extrapolated from a Gaussian smearing of 0.2 eV. Each energy had a search for lower electronic states. rev-vdW-DF2's also tested for a magnet, and the other methods have spin only where it found one. In a bond or a structure the slab's atoms are marked (s) and the layer's (l), and z is from the slab's highest atom under the layer alone. Atoms count as bonded within 1.22 times the sum of their covalent radii plus 0.1 Å, and hollows of different stacking aren't told apart. Wavenumbers are with the slab held still, so by the reduced mass the stretch of a bond to one of its atoms is too low, by up to about half where that atom is much the lighter. The layer is held still too, so the stretch of a heavy atom's bond to one of its light atoms can be several times too low. The layer's copies are spectators, and whatever the equation names is added to them. Every structure has that same count, which stay whole on the slab but are arranged anew, and its energy is taken against the layer alone, as its own search arranged it, which needn't be the lowest way. What is added can squeeze the spectators into the rest of a small cell, which can cost more than on a wide face at this coverage. Only a metal atom that is added, bare or in a complex, may bond to spectators, and not if one of its ligands is their like. Any other bond to one counts as another species, and so as another step. Whether such a layer would form, or last at a process's temperature, isn't tested here.", "the_layer_alone_in_rev-vdW-DF2": {"copies_by_their_bonds": {"C to 1 Al; O to 1 Al; O to 2 Al": 4}}, "known_errors": ["Against 9 binding energies of H, O and small molecules on Ru, Rh and Ir, derived from measurements, the mean absolute error was 0.33 eV (29% of the mean size) in rev-vdW-DF2, 0.49 (43%) in r²SCAN+rVV10, 0.33 (29%) in optB88-vdW and 0.29 (25%) in RPBE. In rev-vdW-DF2, all of them were too strong. RPBE's error is mostly that of NH₃ and two alkanes, which it binds too weakly or not at all. In rev-vdW-DF2, 7 differences between them of over 0.2 eV (0.61 on average) were 25% off, and 100% had the right sign. So rev-vdW-DF2 missed our pass mark (0.2 eV and 25%, with differences under 50% off and 85% right in sign). Trends between faces are barely tested. No measured case had a halogen, a precursor or a large ligand, or was on Mo or a compound.", "In all 26 whole reactions that were checked against tabulated enthalpies (of metal halides, carbonyls and RuO₄), all four methods put the way from the gaseous precursor to the film too far uphill, by a mean 1.6 to 1.9 eV a molecule (47% to 57% of the mean size). Their spread doesn't show this error, and how it's shared among the steps is unknown.", "That check is of clean faces. Among spectators only two values were checked, water's binding among O on Ru and CO's barrier to burning among O on Rh (with 0.44 of a layer, against the measured 0.5), and the mean absolute error was 0.18 eV (20% of the mean size) in rev-vdW-DF2, 0.33 (37%) in r²SCAN+rVV10, 0.18 (21%) in optB88-vdW and 0.27 (30%) in RPBE. These are too few for a pass.", "A lower arrangement may exist. A fragment that is no step's reactant has seldom had such a start.", "Of 161 random states and tops on covered faces, a search twice as long from another seed found one lower by over 0.1 eV for 29 (18%), by 1.12 eV at most, and only a higher one for 25. It found one for 1 of the 2 that had none.", "In 14 random cases with no spin in the narrower cells, VASP's r²SCAN+rVV10 gave the saddles' heights over their two ends within 0.008 eV of this program's on average (1.0% of their mean size), and 0.04 eV at worst."], "search": "The learned potential PET-MAD relaxed 66 starts, and then 32 changes to the lowest. Some were set aside, as a spectator broke up (3 starts); one of the slab's atoms left its site (1 start). Another learned potential relaxed the lowest again. DFT relaxed 4 of the proposed structures.", "reaction": "Al(solid) + CH4(g) → AlH(CH3)*", "its_energy_eV": {"covered": {"rev-vdW-DF2": -0.27, "r²SCAN+rVV10": -0.39, "optB88-vdW": -0.49, "RPBE": 0.72, "range": "1.21 eV, 259% of their mean size (0.22 eV without RPBE)", "signs": "differ, but only by RPBE's"}, "clean": {"rev-vdW-DF2": 0.0, "r²SCAN+rVV10": 0.04, "optB88-vdW": -0.22, "RPBE": 0.23}}, "rise_from_the_clean_face_eV": {"rev-vdW-DF2": -0.27, "r²SCAN+rVV10": -0.43, "optB88-vdW": -0.27, "RPBE": 0.5, "range": "0.93 eV, 253% of their mean size (0.16 eV without RPBE)", "signs": "differ, but only by RPBE's"}, "in_rev-vdW-DF2": {"bonded": "Al to 3 Al and 1 Cu; H to 1 Al; Al to a spectator's O", "bonded_on_the_clean_face": "Al to 3 Al; H to 1 Al", "bonds_to_the_slab_Å": {"Al1–Cu(s)": [2.55], "Al1–Al(s)": [2.69, 2.91, 2.91], "H6–Al(s)": [1.76]}, "own_bonds_Å": {"Al1–C2": 1.97, "C2–H3": 1.1, "C2–H4": 1.1, "C2–H5": 1.1, "Al1–H6": 1.74}, "bader_charge_e": 0.46, "bader_charges_e": {"Al1": 2.03, "C2": -0.7, "H3": -0.0, "H4": -0.0, "H5": -0.01, "H6": -0.85}, "work_function_eV": {"the_layer_alone": 3.61, "with_it": 3.36}, "wavenumbers_cm-1": "53 84 118 187 214 302 619 626 634 663 1161 1213 1319 1387 1400 2919 2993 3012", "to_the_nearest_spectators_Å": ["Al1–O(l) 1.87", "H4–H(l) 2.42", "H6–H(l) 2.49"], "structure_Å": "Al1 0.00 0.00 1.40; C2 -1.10 -0.19 3.02; H3 -1.40 -1.24 3.17; H4 -2.02 0.42 2.96; H5 -0.54 0.14 3.91; H6 0.80 1.54 1.41; Cu(s) -0.07 -0.40 -1.12; Al(s) -1.93 1.28 -0.37; Al(s) 1.44 1.58 -0.22; Al(s) 1.76 -1.76 -0.10; O(l) 1.59 -0.96 1.59; H(l) -4.38 0.02 3.31; H(l) 0.93 3.61 2.81"}, "notes": ["Some of the clean face's values are from a cell of another width."], "notes_on_the_results": {"doubts": ["AlH(CH3)*, with the layer, moves an atom of the slab by about 1.0 Å, so it doesn't simply lie on the face as that was cut."]}, "run_times": ["a search for a fragment's layers with the learned potential PET-MAD (250 atoms): 6,349 s on 16 vCPUs (AMD EPYC).", "anneals by molecular dynamics, and relaxations with a learned potential, and not DFT (166 atoms): 135 s on one shared H100.", "relaxations with a learned potential, and not DFT, 2 runs (166 to 172 atoms): 2 to 4 s each on one shared H100.", "rev-vdW-DF2 relaxation of a slab in our DFT code, 9 runs (166 to 172 atoms): 133 to 489 s each on 16 vCPUs (AMD EPYC, Intel Xeon).", "rev-vdW-DF2 single point on a slab in our DFT code, with a search for lower electronic states, 4 runs (166 to 172 atoms): 58 to 300 s each on 16 vCPUs (AMD EPYC).", "a search for a fragment's poses with the learned potential PET-MAD (116 atoms): 326 s on 16 vCPUs (AMD EPYC).", "a search for a fragment's poses among spectators with the learned potential PET-MAD (172 atoms): 774 s on 16 vCPUs (AMD EPYC).", "r²SCAN+rVV10 single point on a slab in our DFT code, with a search for lower electronic states, 2 runs (166 to 172 atoms): 294 to 309 s each on 16 vCPUs (AMD EPYC).", "optB88-vdW single point on a slab in our DFT code, with a search for lower electronic states, 2 runs (166 to 172 atoms): 130 to 133 s each on 16 vCPUs (AMD EPYC).", "RPBE single point on a slab in our DFT code, with a search for lower electronic states, 2 runs (166 to 172 atoms): 102 to 109 s each on 16 vCPUs (AMD EPYC).", "rev-vdW-DF2 force constants of an adsorbate by finite differences in our DFT code (172 atoms): 3,748 s on 16 vCPUs (Intel Xeon)."]}